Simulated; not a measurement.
{"formula": "LiCuPuS3", "space_group": "P2_1/m", "property": "magnetic ground state among collinear orders", "method": {"name": "r²SCAN", "program": "dft", "known_error": "On compounds of Ce, Yb and the actinides in our tests, it told rightly whether a magnet has a net moment or is an antiferromagnet in 29 of 41, and gave moments to 30 of 43 that have no magnetic order."}, "notes": ["The moments are spins alone, and a site's is that within a sphere whose radius is about 0.4 of its atom's shortest bond.", "A label such as S1 counts that element's sites, in the structure's order.", "The values with spin–orbit coupling rest on a further run, with no atom moved and the spins started along c. All the others leave it out. A small change in an actinide's spin doesn't show that the coupling matters little.", "The polarisation is averaged over about 0.1 eV.", "A partly filled 5f shell has several states in r²SCAN, and a calculation can end in one that is up to 0.1 eV per atom above the lowest, with another gap and another ranking of the magnetic orders.", "The moments on plutonium are the spins alone, without the orbital moment, which opposes the spin and is usually as large or larger. The real moments on plutonium, and their order, may be quite different, or they may vanish. With five 5f electrons plutonium's real moment is about 1 μB at most, and with six it is zero, so a larger spin here doesn't mean a larger real moment.", "r²SCAN can give a metal moments that are too large, or that the real one lacks, and can choose the wrong order."], "caution": "Some of these results are doubtful; see the notes after them.", "structure": {"cell": {"a": 7.668, "b": 3.721, "c": 8.162, "beta": 102.75}, "sites": [["Li", "2e", 0.1533, 0.25, 0.1517], ["Cu", "2e", 0.5965, 0.25, 0.5869], ["Pu", "2e", 0.6923, 0.25, 0.222], ["S", "2e", 0.0783, 0.25, 0.8343], ["S", "2e", 0.2718, 0.25, 0.5005], ["S", "2e", 0.5888, 0.25, 0.8641]], "relaxed_in": "r²SCAN", "starting_structure": "a calculated one from the Alexandria database"}, "values": {"magnetic_order": "ferromagnetic", "kind_of_order_is_decided_in_this_method": false, "net_moment_μB_per_formula_unit": 4.0, "magnetisation_T": 0.41, "site_moments_μB": {"Cu": -0.13, "Pu": 4.18, "S1": -0.12, "S2": -0.1, "S3": -0.09}, "spin_polarisation_at_fermi_level_percent": 97, "whole_band_gap_of_the_insulating_spin_eV": 1.52, "with_spin_orbit": {"sizes_of_spin_moments_μB": {"Pu": 3.94}, "net_spin_moment_μB_per_formula_unit": 3.85}, "without_it_on_the_same_k_points": {"sizes_of_spin_moments_μB": {"Pu": 4.17}, "net_spin_moment_μB_per_formula_unit": 4.0}, "list_of_orders": [{"order": "spins opposed in all of the Pu–Pu pairs at 3.72 Å, half at 4.54 Å, half at 6.07 Å and half at 6.22 Å", "energy_meV_per_magnetic_atom": -77}, {"order": "parallel spins", "energy_meV_per_magnetic_atom": 0}, {"order": "spins opposed in none of the Pu–Pu pairs at 3.72 Å, none at 4.54 Å, all at 6.07 Å and none at 6.22 Å", "energy_meV_per_magnetic_atom": 1.4}, {"order": "spins opposed in none of the Pu–Pu pairs at 3.72 Å, all at 4.54 Å, all at 6.07 Å and none at 6.22 Å", "energy_meV_per_magnetic_atom": 11.0}]}, "ground_state": {"method": "r²SCAN", "program": "dft", "energy_above_hull_meV_per_atom": 28}, "notes_on_the_results": {"notes": ["By their coarse meshes of k-points, the list's energies can be several meV off.", "The magnetic order is undecided, since the states that were compared may fill their orbitals differently. The values are for the one that ends lowest.", "This is the lowest state found from 12 collinear starts. The list's distances and energies, per Pu, are from rougher runs with fewer k-points, on the structure relaxed from parallel spins. With the two compared states relaxed and with the full k-points, the best other state lies 35 meV per Pu higher. The list leaves out further states, from +11.0 up.", "The rougher runs and the final ones disagree by far more than their k-points explain, so they probably reached different fillings of the orbitals. So the differences from parallel spins in the list aren't couplings of the spins, and the order is in doubt.", "It is a half-metal, with its gap in the minority spin. r²SCAN puts the filled 5f levels of plutonium too high and the empty ones too low, which can close a gap, and then makes its magnetic order and spin polarisation unreliable.", "Spin–orbit coupling takes the ground state's density of states at the Fermi level from 0.35 to 0.55 per eV per atom. So large a change may come from a sharp peak, and is then unreliable."]}}